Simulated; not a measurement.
{"formula": "MnRh4Zn3", "space_group": "Pmmm", "property": "plasma frequency and Fermi velocity", "method": {"name": "r²SCAN", "program": "The DFT code and BoltzTraP2 26.3.1", "known_error": "In our tests on 28 metals, its plasma frequencies missed the measured ones by 13% in the median and were mostly too high, most of all in the magnets Fe and FeSn, at 1.7 and 2.6 times the measured."}, "notes": ["BoltzTraP2 interpolated the bands from 2112 irreducible k-points. The sums over the Fermi surface are at 300 K, without spin–orbit coupling. The plasma frequency is Drude's, unscreened. All electrons are taken to have one mean free path λ, which isn't calculated. Correlations that make electrons heavier are left out.", "These are the figures of the magnetic order that is given, and can change much with that order.", "The remaining notes are on the crystal's structure and ground state.", "r²SCAN can give a metal moments that are too large, or that the real one lacks, and can choose the wrong order."], "values": {"plasma_frequency_eV": 4.87, "rms_fermi_velocity_1e5_m_per_s": 4.75, "resistivity_times_mean_free_path_1e-16_ohm_m2": 10.9, "lowest_plasma_frequency_eV": 4.01, "highest_plasma_frequency_eV": 5.69, "resistivity_times_mean_free_path_along_best_axis_1e-16_ohm_m2": 7.71, "resistivity_times_mean_free_path_along_worst_axis_1e-16_ohm_m2": 16.3, "spin_polarisation_of_current_percent": -18}, "structure": {"cell": {"a": 3.019, "b": 4.215, "c": 8.422}, "sites": [["Mn", "1a", 0, 0, 0], ["Rh", "1f", 0.5, 0.5, 0], ["Rh", "1h", 0.5, 0.5, 0.5], ["Rh", "2s", 0.5, 0, 0.2482], ["Zn", "1c", 0, 0, 0.5], ["Zn", "2r", 0, 0.5, 0.2504]], "relaxed_in": "r²SCAN", "starting_structure": "a calculated one from the Alexandria database"}, "ground_state": {"method": "r²SCAN", "program": "dft", "energy_above_hull_meV_per_atom": 7, "magnetic_order": "ferromagnetic"}, "notes_on_the_results": {"notes": ["The plasma frequency is 5.69 eV along a, 4.77 along b and 4.01 along c, with a root mean square of 4.87.", "The resistivity times λ is 7.71 × 10⁻¹⁶ Ω m² along a, 12.0 along b and 16.3 along c, with a harmonic mean of 10.9.", "The mean plasma frequency is 3.12 eV for the majority spin and 3.74 eV for the minority spin, which add in squares. In these sums the two spins have 0.34 and 0.19 states per eV and atom, with root-mean-square velocities of 3.81 and 6.08 × 10⁵ m/s. With one relaxation time, the current's spin polarisation is 18%, in favour of the minority spin."]}, "run_times": {"this_property": ["r²SCAN single point with band energies, 10 runs (8 atoms, 768 k-points, spin-polarised): from 18 s (bands at 130 k-points) to 34 s (bands at 704 k-points) on 16 vCPUs (AMD EPYC), summing to 4.6 min.", "BoltzTraP2, band interpolation and Boltzmann transport, 4 runs (8 atoms, 15 bands): from 10 s (333 irreducible k-points) to 35 s (2,112 irreducible k-points) on 4 vCPUs (AMD EPYC), summing to 78 s.", "Together these used 79 vCPU-minutes."]}}